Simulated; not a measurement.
{"formula": "La2FeSi", "space_group": "R3m", "property": "electric field gradients and quadrupole couplings", "method": {"name": "r²SCAN+rVV10", "program": "dft", "known_error": "In our tests on 74 crystals, none a known magnet or with a U, 83 quadrupole couplings lay typically 10% from the measured ones, but small ones can be far off, and in four salts with nearly degenerate d orbitals Fe's Mössbauer splittings were mostly 1.6 to 3 times too large."}, "notes": ["The gradients are for atoms at rest. Vzz is the tensor's principal value of largest size. A coupling is the size of eQVzz/h, for the isotope's tabulated quadrupole moment Q (Stone, IAEA, INDC(NDS)-0833, 2021). A site's number counts its element's sites in the structure's order.", "The gradients are those of the magnetic state, whose order, uneven filling of the orbitals or slight distortion can give a site a gradient or an asymmetry that the structure's symmetry forbids. Where it makes a site's atoms differ, the largest is given. An NQR line leaves out the hyperfine field of that order, which would split it.", "The remaining notes are on the crystal's structure and ground state.", "r²SCAN puts the magnetic metals Cr, Fe and Co too low in energy beside many of their compounds, so one that has been made can seem unstable, most of all where that element is among its competing phases.", "r²SCAN+rVV10 can give a metal moments that are too large, or that the real one lacks, and can choose the wrong order."], "caution": "Some of these results are doubtful; see the notes after them.", "structure": {"cell": {"a": 4.127, "c": 22.972}, "sites": [["La", "3a", 0, 0, 0], ["La", "3a", 0, 0, 0.1748], ["Fe", "3a", 0, 0, 0.4195], ["Si", "3a", 0, 0, 0.7553]], "relaxed_in": "r²SCAN+rVV10", "starting_structure": "a calculated one from the Alexandria database"}, "values": {"sites": {"La1": {"Vzz_1e21_V_per_m2": -2.28, "asymmetry": 0.0, "Vzz_axis": "along c", "isotope": "139La", "quadrupole_coupling_size_MHz": 11.3, "highest_NQR_line_MHz": 2.43}, "La2": {"Vzz_1e21_V_per_m2": -1.39, "asymmetry": 0.0, "Vzz_axis": "along c", "isotope": "139La", "quadrupole_coupling_size_MHz": 6.92, "highest_NQR_line_MHz": 1.48}, "Fe": {"Vzz_1e21_V_per_m2": 2.84, "asymmetry": 0.0}, "Si": {"Vzz_1e21_V_per_m2": 1.96, "asymmetry": 0.0}}}, "ground_state": {"method": "r²SCAN+rVV10", "program": "dft", "energy_above_hull_meV_per_atom": 169, "magnetic_order": "antiferromagnetic"}, "notes_on_the_results": {"notes": ["At Fe and Si, a coarser mesh of k-points may change the gradient by up to a quarter, or by 0.04 × 10²¹ V/m² where it is small."]}, "run_times": {"this_property": ["r²SCAN+rVV10 single point with electric field gradients, 2 runs (8 atoms, spin-polarised): 2.5 min (1,024 k-points) and 2.7 min (2,000 k-points) on 16 vCPUs (AMD EPYC)."]}}